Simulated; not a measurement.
{"step": "Al(C2H5)3* → Al(C2H5)2* + C2H5*", "face": "Al₃Ta(110)", "about": "Part of a network of reactions for the thermal atomic layer deposition of Al3Ta on itself. The slab was cut from the crystal at rev-vdW-DF2's lattice (a = 3.846, c = 8.550 Å), and is 8.1 Å thick, with its lowest 57% of atoms held and Al outermost. In rev-vdW-DF2 it had the lowest surface energy of 23 endings of 9 low-index faces that aren't polar, each in its smallest cell, at chemical potentials midway between those of the film's equilibria with its two neighbouring solids. In rev-vdW-DF2's tests of this slab with Cl, CO and an adatom, a finer k-mesh than the energies' moved an energy of adsorption by up to 0.01 eV (0.7%), a wider cell (where the site was the same) by 0.01 eV (0.6%), and more held layers by 0.04 eV (2.3%), where the percentages are of those energies' mean size.", "method": "Plane-wave PAW DFT in our DFT code. rev-vdW-DF2 made the structures and vibrations, from starts that learned potentials proposed, and r²SCAN+rVV10, optB88-vdW and RPBE are single points on those structures. optB88-vdW is close kin to rev-vdW-DF2, so their agreement shows little, and RPBE has no dispersion, so it binds large fragments too weakly. A star marks what is adsorbed. Each fragment is alone in its cell on a clean face, where a film that grows is crowded and rough. Energies are electronic, with no zero-point energy unless they say so. The slab is Al66Ta18, with its lowest 48 atoms held, in a cell of 1.40 nm² by 27.5 Å, with a dipole correction. Its k-mesh is 2×2 shifted for structures and 3×3 for energies, which are extrapolated from a Gaussian smearing of 0.2 eV. Each energy had a search for lower electronic states. rev-vdW-DF2's also tested for a magnet, and the other methods have spin only where it found one. Wavenumbers are with the slab held still, so by the reduced mass the stretch of a bond to one of its atoms is too low, by up to about half where that atom is much the lighter. Reactants and products are each at their lowest found, and apart, from runs that aren't among those timed here. For a metal complex that any cycle doses, a whole silane, H2, O2, O3 and N2O, that is only among the forms in which it lands from the gas. Free molecules and solids were relaxed in rev-vdW-DF2 too, in cells and meshes of their own, and each method has one cutoff for them and the slab. Atoms count as bonded within 1.22 times the sum of their covalent radii plus 0.1 Å, and hollows of different stacking aren't told apart.", "search": "The learned potential PET-MAD began 18 scans and 40 guesses with the bonds half made, and refined the lowest, which it also tried at 24 other places. Another learned potential climbed from 32 copies of the lowest tops. DFT tried 2 of the lowest paths, and a lower one may exist. Moves between sites and conformers are taken to be faster than the step. One calculator jumped between all these structures, which is the likely cause of any warning on its trajectory's energy.", "known_errors": ["Against 15 barriers of small molecules on Ru, Rh, Ir and NiAl, derived from measurements (three are those of functionals that match molecular beams, one of them RPBE), the mean absolute error was 0.41 eV (46% of the mean size) in rev-vdW-DF2, 0.50 (55%) in r²SCAN+rVV10, 0.35 (39%) in optB88-vdW and 0.16 (18%) in RPBE. On average rev-vdW-DF2 put the 7 from the gas 0.56 eV (77%) too low, the 5 splittings on the surface 0.29 eV (31%) too low and the 3 recombinations 0.28 eV (22%) too high. In rev-vdW-DF2, 29 differences between them of over 0.2 eV (0.87 on average) were 58% off, and 86% had the right sign. So rev-vdW-DF2 missed our pass mark (0.2 eV and 25%, with differences under 50% off and 85% right in sign). RPBE met it. Trends between faces are barely tested. No measured case had a halogen, a precursor or a large ligand, or was on Mo or a silicide.", "In all 26 whole reactions that were checked against tabulated enthalpies (of metal halides, carbonyls and RuO₄), all four methods put the way from the gaseous precursor to the film too far uphill, by a mean 1.6 to 1.9 eV a molecule (47% to 57% of the mean size). Their spread doesn't show this error, and how it's shared among the steps is unknown.", "A random 162 steps were searched again on PET-MAD alone, about three times as hard and from another seed. In rev-vdW-DF2 its top was over 0.1 eV lower (about 14% of a typical barrier) in 24, and that much higher in 11. Only 10 of the lower ones were converged saddles that lead to the products, and those were at most 0.5 eV lower.", "As a test of the program alone, VASP made r²SCAN+rVV10 single points on the same structures for 1099 steps of smaller fragments without spin. Its barriers differed from our DFT code's by a mean 0.004 eV (0.6% of their mean size), and by at most 0.03."], "outcome": "The top is a saddle that was converged on DFT's forces, with a negative curvature along its mode. DFT relaxations from its two sides gave the structures before and after it. Those could stop at 0.05 eV/Å, so either may be a shelf and no true minimum. The Al–C distance is already 2.75 Å in the minimum before this saddle, which is past what counts as a bond. ", "top_above_the_reactants_eV": {"rev-vdW-DF2": 0.07, "r²SCAN+rVV10": 0.13, "optB88-vdW": 0.05, "RPBE": -0.05, "range": "0.18 eV, of values near zero (0.08 eV without RPBE)"}, "top_above_the_free_molecule_eV": {"rev-vdW-DF2": -1.34, "r²SCAN+rVV10": -1.48, "optB88-vdW": -1.34, "RPBE": -0.1, "range": "1.38 eV, 130% of their mean size (0.14 eV without RPBE)", "signs": "agree"}, "reaction_energy_eV": {"rev-vdW-DF2": 0.13, "r²SCAN+rVV10": 0.28, "optB88-vdW": 0.07, "RPBE": -0.22, "range": "0.50 eV, 286% of their mean size (0.21 eV without RPBE)", "signs": "differ, but only by RPBE's"}, "rates": {"about": "By transition-state theory, at kT/h over the highest in free energy of the top and the two sides, with no tunnelling, diffusion or count of equivalent paths. Where two fragments meet, a constant is per site, and is to be multiplied by both coverages. The adsorbate's atoms vibrate harmonically on a rigid slab, with imaginary modes and those under 50 cm⁻¹ raised to that, which understates the entropy of what is loosely bound.", "°C": [200, 300, 400], "forward": {"rev-vdW-DF2_zero_point_change_to_the_top_eV": -0.03, "rev-vdW-DF2_prefactor_over_the_top_at_300_°C_per_s": "1.3e+13", "log10_rate_constant_per_s": {"rev-vdW-DF2": [12.6, 12.7, 12.8], "r²SCAN+rVV10": [11.8, 12.2, 12.3], "optB88-vdW": [12.8, 12.9, 13.0], "RPBE": [13.0, 13.1, 13.1], "range": [1.2, 0.9, 0.8], "range_without_RPBE": [1.0, 0.7, 0.7]}}, "backward": {"rev-vdW-DF2_zero_point_change_to_the_top_eV": -0.01, "rev-vdW-DF2_prefactor_over_the_top_at_300_°C_per_s": "2.9e+11", "log10_rate_constant_per_s": {"rev-vdW-DF2": [12.1, 12.0, 11.9], "r²SCAN+rVV10": [13.0, 12.9, 12.6], "optB88-vdW": [11.8, 11.8, 11.7], "RPBE": [8.9, 9.3, 9.7], "range": [4.1, 3.6, 2.9], "range_without_RPBE": [1.2, 1.1, 0.9]}}, "from_the_gas": {"about": "Of an ideal gas that is trapped at every collision, and then either leaves or takes this step, on 15 sites a nm².", "collisions_per_site_and_s_at_10_Pa": [7600.0, 6900.0, 6300.0], "log10_chance_per_collision": {"rev-vdW-DF2": [0.0, 0.0, 0.0], "r²SCAN+rVV10": [0.0, 0.0, 0.0], "optB88-vdW": [0.0, 0.0, 0.0], "RPBE": [-6.1, -6.0, -5.8], "range": [6.1, 6.0, 5.8], "range_without_RPBE": [0.0, 0.0, 0.0]}}}, "in_rev-vdW-DF2": {"apart": {"Al(C2H5)3*": "Al to 2 Al and 1 Ta; C to 1 Al (×2)", "Al(C2H5)2*": "Al to 4 Al and 1 Ta", "C2H5*": "C to 1 Al"}, "along_the_path": {"before": {"eV_against_the_top_on_the_structures_mesh": -0.04, "parting_Al1–C2_Å": 2.75, "bonded": "Al to 3 Al and 1 Ta; C to 1 Al"}, "top": {"eV_against_the_top_on_the_structures_mesh": 0.0, "parting_Al1–C2_Å": 2.9, "bonded": "Al to 3 Al and 1 Ta; C to 1 Al"}, "after": {"eV_against_the_top_on_the_structures_mesh": -0.03, "parting_Al1–C2_Å": 3.11, "bonded": "Al to 4 Al and 1 Ta; C to 1 Al (×2)"}}, "at_the_top": {"bonds_to_the_slab_Å": {"Al1–Al(s)": [2.73, 2.93, 2.97], "Al1–Ta(s)": [2.77], "C2–Al(s)": [2.06]}, "own_bonds_Å": {"C2–C5": 1.53, "Al1–C9": 2.09, "C9–C12": 1.54, "Al1–C16": 2.01, "C16–C19": 1.53}, "bader_charge_e": -0.77, "bader_charges_e": {"Al1": 1.51, "C2": -0.65, "C5": 0.02, "C9": -0.75, "C12": 0.02, "C16": -0.64, "C19": 0.03}, "work_function_eV": {"clean": 4.01, "with_it": 3.9}, "d_band_centre_of_the_bonded_atoms_when_clean_eV": 0.47, "largest_move_of_a_slab_atom_Å": 0.29, "wavenumbers_cm-1": "21i 29 49 63 67 95 102 120 131 140 146 172 198 210 213 231 256 319 414 457 492 543 547 575 862 878 891 926 927 934 971 980 986 1149 1156 1166 1190 1199 1207 1348 1359 1363 1374 1378 1391 1433 1436 1444 1447 1449 1457 2861 2870 2888 2898 2899 2906 2913 2916 2923 2951 2961 2964 2972 2983 2988", "structure_Å": "Al1 0.00 0.00 1.51; C2 1.29 2.47 2.33; H3 0.60 1.81 2.89; H4 0.86 3.47 2.49; C5 2.68 2.39 2.99; H6 3.15 1.41 2.83; H7 2.63 2.56 4.08; H8 3.35 3.16 2.58; C9 1.38 -1.19 2.53; H10 2.43 -1.35 2.23; H11 1.47 -0.40 3.30; C12 0.81 -2.46 3.19; H13 0.92 -3.34 2.52; H14 1.32 -2.71 4.13; H15 -0.26 -2.37 3.40; C16 -1.50 0.21 2.83; H17 -2.10 -0.71 2.72; H18 -2.16 1.02 2.48; C19 -1.17 0.42 4.32; H20 -2.08 0.40 4.94; H21 -0.50 -0.36 4.71; H22 -0.68 1.39 4.51; Ta(s) -0.11 0.20 -1.25; Al(s) 1.30 -1.92 0.07; Al(s) -1.49 -1.97 -0.06; Al(s) 1.30 2.37 0.28"}}, "notes": ["In rev-vdW-DF2, r²SCAN+rVV10, RPBE the top lies below the reactants or the products, so the barrier is only the rise to the higher of those."], "doubts": ["Some of these results are doubtful; see the notes after them."], "notes_on_the_results": {"doubts": ["On PET-MAD the molecule broke as it landed in 37 of 112 tries, so it probably also has a faster way to split than this one."]}, "run_times": ["a search for a fragment's poses with the learned potential PET-MAD (106 atoms): 1,658 s on 16 vCPUs (AMD EPYC).", "a search for a step's saddles with the learned potential PET-MAD (106 atoms): 912 s on 16 vCPUs (AMD EPYC).", "rev-vdW-DF2 search for a saddle and its ends in our DFT code, with the learned potential PET-MAD choosing the steps, 4 runs (106 atoms): 291 to 3,491 s each on 16 vCPUs (AMD EPYC, Intel Xeon).", "rev-vdW-DF2 relaxation of a slab in our DFT code (84 atoms): 35 s on 16 vCPUs (AMD EPYC).", "rev-vdW-DF2 single point on a slab in our DFT code, with a search for lower electronic states, 3 runs (84 to 106 atoms): 17 to 856 s each on 16 vCPUs (AMD EPYC, Intel Xeon).", "r²SCAN+rVV10 single point on a slab in our DFT code, with a search for lower electronic states, 2 runs (84 to 106 atoms): 101 to 356 s each on 16 vCPUs (AMD EPYC, Intel Xeon).", "optB88-vdW single point on a slab in our DFT code, with a search for lower electronic states, 2 runs (84 to 106 atoms): 38 to 66 s each on 16 vCPUs (AMD EPYC).", "RPBE single point on a slab in our DFT code, with a search for lower electronic states, 2 runs (84 to 106 atoms): 43 to 46 s each on 16 vCPUs (AMD EPYC).", "searches for saddles and their ends with a learned potential, and not DFT (106 atoms): 13 s on one shared H100.", "rev-vdW-DF2 force constants of an adsorbate by finite differences in our DFT code, 4 runs (106 atoms): 561 to 1,999 s each on 16 vCPUs (AMD EPYC, Intel Xeon)."]}